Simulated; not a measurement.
{"formula": "SrZn2As2", "space_group": "P-3m1", "property": "point defect", "of": {"defect": "interstitial H"}, "method": {"name": "r²SCAN supercell at one k-point, searched from several starting structures in PBEsol, corrected for its size, and set against HSE06's band edges", "program": "VASP 6.6.1, with our DFT code for the band edges and the permittivity, and pydefect 0.10.1 for the correction", "known_error": "Hydrogen's levels were 0.07 eV from measured ones on average in eight semiconductors; formation energies were 0.5 eV off for Schottky and Frenkel pairs, nearly all in halides, and a like calculation of neutral oxygen vacancies was 0.8 eV off."}, "notes": ["Charges from +1 to −1 were calculated, in a supercell of 50 atoms whose images lie 10.3 Å apart. There, at one mean-value k-point, away from Γ, VASP relaxed ten defect structures with PBEsol, and then, with r²SCAN, the best at each charge that the defect held. A relaxation stops, often at its first step in the second functional, once it is predicted to gain under 4 meV more in the first or 8 meV in the second, and that gain is counted. One that runs out of steps may have up to 50 meV left. The size correction (after Kumagai and Oba) uses a static permittivity of 17 to 20 by axis.", "H₂ is taken as no richer than at 1000 K and 1 bar, and all else is at 0 K.", "Only its likeliest places were calculated, so a lower one may have been missed. Only the nearest neighbours are listed, so longer bonds may be left out."], "caution": "The crystal's structure or ground state is in some doubt; see the notes after the results.", "structure": {"cell": {"a": 4.214, "c": 7.271}, "sites": [["Sr", "1a", 0, 0, 0], ["Zn", "2d", "1/3", "2/3", 0.3713], ["As", "2d", "1/3", "2/3", 0.7278]], "relaxed_in": "r²SCAN", "starting_structure": "a calculated one from the Materials Project"}, "values": {"host_band_gap_eV": 1.14, "stable_charges": [1, -1], "transition_levels": [{"charges": "+1/-1", "above_valence_band_eV": 0.41, "below_conduction_band_eV": 0.73}], "formation_energy_with_fermi_level_at_valence_band_top_eV": {"+1": 1.3, "0": 2.06, "-1": 2.13}, "formation_energy_with_fermi_level_in_mid_gap_eV": 1.55, "growth_for_these_energies": {"favours_the_defect": "most", "chemical_potentials_from_elements_at_0_K_eV": {"H": -0.71}, "in_equilibrium_with": ["H₂ gas at 1000 K and 1 bar"]}, "capture_of_a_carrier": {"charge_before": 0, "captures": "hole", "zero_phonon_line_eV": 0.76, "relaxation_energy_eV": 0.87, "mean_phonon_energy_meV": 57, "huang_rhys_factor": 15.3, "classical_barrier_to_nonradiative_capture_eV": 0.0, "emission_peak_if_radiative_eV": null, "emission_width_at_300_K_eV": null}}, "ground_state": {"method": "r²SCAN", "program": "our DFT code", "energy_above_hull_meV_per_atom": 0, "magnetic_order": "none"}, "notes_on_the_results": {"notes": ["Aligned by the mean electrostatic potential, HSE06's valence-band top lies 0.19 eV below r²SCAN's, and its conduction-band bottom 0.24 eV above r²SCAN's, whose gap is 0.71 eV with the supercell's settings. Unless it is said below, a deep level stays put while those edges move, so its depth changes by that edge's shift.", "The level (+1/−1) takes more than one electron at once (negative U), and there the charge 0 lies 0.35 eV higher.", "At a charge of +1, it has 1 As at 1.58 Å. At a charge of −1, it has 1 Zn at 1.80 Å and 3 Sr at 2.32 to 2.38 Å.", "At a charge of 0 the defect can capture a hole from the valence-band top, which frees 0.76 eV. The atoms then move, by 3.4 amu^½ Å in mass-weighted distance, and give 0.87 eV to phonons, which is more than that, so it gives off no light. Of that relaxation, 0.04 eV is the correction for the cell's size, mostly for the ions' polarisation beyond it. The motion and its forces are only those within the cell. By the forces that set off that motion, the phonons' mean energy is 57 meV, and so the Huang–Rhys factor is 15. The two states' parabolas cross 0.00 eV up, which is the classical barrier to capture without light. Any error in HSE06's gap passes into these energies. This capture is at the level (+1/0), 0.76 eV above the valence-band top and 0.38 eV below the conduction-band bottom. That isn't among the levels above, since the state at a charge of 0 misses being stable by 0.35 eV where it comes nearest. In that state, with one unpaired electron and 51% of the atoms' spin on one As and one H, it has 1 As at 2.08 Å and 3 Sr at 2.38 Å. Stiff modes rule the phonons' mean energy, so the Huang–Rhys factor is a lower bound. In our tests in GaN, this method's emission peaks were 0.15 to 0.9 eV too low.", "The remaining notes are on the crystal's structure and ground state.", "Learned potentials relaxed some other structures of this formula and put them higher, and DFT didn't calculate them, so one may still be lower.", "At its size, the gap in r²SCAN is typically 20 to 40% too narrow, by our tests, and can be under half the real one."]}, "run_times": {"this_property": ["Our DFT code, r²SCAN single point (5 atoms, 144 k-points): 5 s on 4 vCPUs (Intel Xeon 6975P-C).", "Our DFT code, HSE06 single point with band energies (5 atoms, 196 k-points, bands at 2 k-points): 94 s on 16 vCPUs (AMD EPYC 7R43).", "Our DFT code, r²SCAN single point with band energies (5 atoms, 196 k-points, bands at 4 k-points): 3 s on 4 vCPUs (Intel Xeon 6975P-C).", "Our DFT code, r²SCAN DFPT Γ-point phonons, permittivity and Born charges with their ground state (5 atoms, 375 k-points, further k-points of its own for the field's response): 43 s on 16 vCPUs (AMD EPYC).", "pydefect, finite-size charge corrections, 16 runs: 2 to 4 s each on 4 vCPUs, summing to 50 s.", "Its runs, timed or not, include those on the perfect crystal, and any on an element, but not those behind its hull of competing phases."]}}